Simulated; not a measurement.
{"formula": "Na2Cu(SO4)2·2H2O", "space_group": "P2_1/c", "property": "band gap", "method": {"name": "HSE06, without phonons or spin–orbit coupling", "program": "dft", "known_error": "In our tests on nine magnetic oxides of copper, HSE06's gap was always wider than the measured one, by 1.4 eV on average."}, "notes": ["Excitations within a partly filled d shell can absorb light far below this gap.", "Coordinates of k are in the reciprocal axes of the conventional cell.", "The remaining notes are on the crystal's structure and ground state.", "r²SCAN can choose the wrong magnetic order, or give one to a crystal that really has none."], "caution": "The crystal's structure or ground state is in some doubt; see the notes after the results.", "structure": {"cell": {"a": 5.769, "b": 12.597, "c": 5.546, "beta": 109.02}, "sites": [["Na", "4e", 0.4288, 0.124, 0.7918], ["Cu", "2a", 0, 0, 0], ["H", "4e", 0.0688, 0.2006, 0.018], ["H", "4e", 0.2934, 0.1451, 0.2182], ["S", "4e", 0.2405, 0.6183, 0.0423], ["O", "4e", 0.0034, 0.6725, 0.9833], ["O", "4e", 0.1694, 0.1351, 0.049], ["O", "4e", 0.2355, 0.5422, 0.8304], ["O", "4e", 0.2973, 0.5578, 0.2825], ["O", "4e", 0.4417, 0.6941, 0.0574]], "relaxed_in": "r²SCAN", "starting_structure": "a measured one from the Crystallography Open Database"}, "values": {"band_gap_eV": 4.24, "gap_type": "direct", "valence_top_at": "zone-boundary point k = (0.5, 0, 0)", "conduction_bottom_at": "zone-boundary point k = (0.5, 0, 0)", "least_direct_gap_eV": 4.24, "sizes_of_the_largest_moments_within_atomic_spheres_μB": {"Cu": 0.8}}, "ground_state": {"method": "r²SCAN", "program": "dft", "energy_above_hull_meV_per_atom": 0, "band_gap_eV": 1.68, "magnetic_order": "ferromagnetic", "kind_of_order_is_decided_in_this_method": false}, "notes_on_the_results": {"notes": ["Both edges belong to the minority spin.", "The valence bands are as high at Γ, to within 0.01 eV.", "The remaining notes are on the crystal's structure and ground state.", "The magnetic order is undecided, since the lowest states are too close to rank with confidence."]}, "run_times": {"this_property": ["HSE06 single point with band energies (38 atoms, 20 k-points, bands at 1 k-point, spin-polarised): 5.9 min on 16 vCPUs (Intel Xeon)."]}}